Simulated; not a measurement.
{"formula": "MnNiP4", "space_group": "P2/m", "property": "optical response and colour of a metal", "method": {"name": "r²SCAN", "program": "dft", "known_error": "In our tests on 21 metals, its reflectance near 633 nm missed the measured one by 4 percentage points in the median, but by 19 to 28 in copper, TiN and AuAl₂, and in an earlier test by 38 in VN."}, "notes": ["The spectrum is that of independent particles, without local fields or spin–orbit coupling. The free electrons' damping isn't calculated, but taken as 0.1 eV. The transitions between bands are smeared by 0.1 eV, and their lifetimes, which would smooth peaks and dips, are left out.", "A reflectance is a flat surface's at normal incidence, and the colour is that of its mirror reflection in daylight. They and ε are means over polarisations. The film is free-standing and has that mean ε, and the sunlight is AM1.5G. The sphere is far smaller than the wavelength, and a value for a range is a mean over photon energy.", "The lowest plasmon is taken as the first energy at which ε₁ rises through zero with an ε₂ under 2, or under 5 if that zero is sharp. The strongest peak of energy loss can lie far higher. Over 8 eV ε₁ often grazes zero, so the plasmon can be many eV wide, and another zero could have counted. Its energy hasn't been tested against measurement."], "structure": {"cell": {"a": 4.907, "b": 2.84, "c": 5.644, "beta": 89.92}, "sites": [["Mn", "1a", 0, 0, 0], ["Ni", "1h", 0.5, 0.5, 0.5], ["P", "2m", 0.1682, 0, 0.6341], ["P", "2n", 0.3237, 0.5, 0.1235]], "relaxed_in": "r²SCAN", "starting_structure": "a guess, made by putting other elements into another crystal's structure, and relaxing or resizing it with learned potentials"}, "values": {"unscreened_plasma_energy_of_free_electrons_eV": 2.5, "least_unscreened_plasma_energy_over_polarisations_eV": 1.13, "polarisation_of_plasmon_and_onset": "in the direction in which the crystal conducts best", "lowest_plasmon_eV": 22.23, "interband_onset_eV": 0.54, "reflectance_percent": {"450 nm": 46, "550 nm": 51, "633 nm": 52, "650 nm": 52}, "permittivity_at_633_nm": {"ε1": 13, "ε2": 25}, "interband_ε2": {"0.5 eV": 0.48, "0.75 eV": 5.4, "1 eV": 9.8, "1.25 eV": 15, "1.5 eV": 24, "2 eV": 25, "3 eV": 16, "5 eV": 15}, "colour_CIELAB": {"L*": 76, "a*": 0, "b*": 5, "C*": 5}, "sunlight_absorbed_by_an_opaque_piece_percent": 50, "daylight_through_a_10_nm_film_percent": 21, "width_of_hyperbolic_range_eV": 0.32, "absorption_of_a_small_sphere_in_water_um2_per_um3": {"400 to 700 nm": 9.3, "700 to 1350 nm": 2.2}, "mean_interband_ε2_from_800_to_2500_nm": 11}, "ground_state": {"method": "r²SCAN", "program": "dft", "energy_above_hull_meV_per_atom": 15, "magnetic_order": "none"}, "notes_on_the_results": {"notes": ["The free electrons' plasma energy is 2.50 eV (3.7 along b, 2.0 at 39° from c and 1.1 at 39° from a). The plasmon is given for light polarised in the direction in which the crystal conducts best. That polarisation's ε₁ first rises through zero at 0.70 eV, but with an ε₂ of 6.1 that is too damped to count as a plasmon. The lowest zero that is sharp, or has little loss, is the plasmon at 22.23 eV.", "Up to 8 eV, the mean ε₂ of the transitions between bands has local peaks of 27 at 1.7 eV and 21 at 3.9 eV. For light polarised in the direction in which the crystal conducts best, the ε₂ of the transitions between bands first reaches 1 at 0.54 eV. A clear window, in which it stays under 1 just above the plasmon, is looked for only where the plasmon lies under 5 eV.", "At 633 nm, by axis, ε is 5.2 + 33i at 41° from c, 13 + 14i along b and 22 + 27i at 40° from a. Depending on the polarisation, the reflectance runs from 43 to 59%, a contrast of 16 points.", "The absorption of a small sphere of it in water has no strong, clear peak between 0.5 and 5 eV, but rises to 34 μm² per μm³ by 5 eV. The sphere's plasmon needs ε₁ near −3.5 and a small ε₂.", "From 0.3 eV, the lowest energy that is looked at, to 0.62 eV the crystal is hyperbolic: ε₁ is negative for one polarisation and positive for another, and in both larger in size than ε₂. The loss matters least at 0.40 eV, where ε is −55 + 20i along b and 20 + 2.2i at 36° from c. Its upper end is set by the negative ε₁, and just beyond it ε is −6.6 + 7.1i along b."]}, "run_times": {"this_property": ["r²SCAN single point with independent-particle optics (6 atoms, 756 k-points, 378-point k-mesh for the optics, 63 bands, k·p interpolation between the k-points): 67 s on 4 vCPUs (AMD EPYC)."]}}